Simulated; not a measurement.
{"formula": "Hf2AuGa2", "space_group": "P4/mbm", "property": "optical response and colour of a metal", "method": {"name": "r²SCAN", "program": "dft", "known_error": "In our tests on 21 metals, its reflectance near 633 nm missed the measured one by 4 percentage points in the median, but by 19 to 28 in copper, TiN and AuAl₂, and in an earlier test by 38 in VN."}, "notes": ["The spectrum is that of independent particles, without local fields or spin–orbit coupling. The free electrons' damping isn't calculated, but taken as 0.1 eV. The transitions between bands are smeared by 0.1 eV, and their lifetimes, which would smooth peaks and dips, are left out.", "A reflectance is a flat surface's at normal incidence, and the colour is that of its mirror reflection in daylight. They and ε are means over polarisations. The film is free-standing and has that mean ε, and the sunlight is AM1.5G. The sphere is far smaller than the wavelength, and a value for a range is a mean over photon energy. The dip is the lowest clear local minimum from 390 to 750 nm, and its place is only rough.", "r²SCAN puts the filled d bands of Au too high, so any transitions from them begin too low, in a true metal by some tenths of an eV.", "The lowest plasmon is taken as the first energy at which ε₁ rises through zero with an ε₂ under 2, or under 5 if that zero is sharp. The strongest peak of energy loss can lie far higher. Over 8 eV ε₁ often grazes zero, so the plasmon can be many eV wide, and another zero could have counted. Its energy hasn't been tested against measurement."], "values": {"unscreened_plasma_energy_of_free_electrons_eV": 2.75, "least_unscreened_plasma_energy_over_polarisations_eV": 1.97, "polarisation_of_plasmon_and_onset": "along c", "lowest_plasmon_eV": 15.05, "interband_onset_eV": null, "reflectance_percent": {"450 nm": 47, "550 nm": 48, "633 nm": 50, "650 nm": 50}, "permittivity_at_633_nm": {"ε1": 9.3, "ε2": 21}, "dip_in_reflectance": {"wavelength_nm": 470, "reflectance_percent": 45}, "interband_ε2": {"0.5 eV": 14, "0.75 eV": 34, "1 eV": 22, "1.25 eV": 23, "1.5 eV": 21, "2 eV": 21, "3 eV": 17, "5 eV": 10}, "colour_CIELAB": {"L*": 75, "a*": 1, "b*": 2, "C*": 2}, "sunlight_absorbed_by_an_opaque_piece_percent": 49, "daylight_through_a_10_nm_film_percent": 22, "width_of_hyperbolic_range_eV": 0.1, "absorption_of_a_small_sphere_in_water_um2_per_um3": {"400 to 700 nm": 11, "700 to 1350 nm": 4.7}, "mean_interband_ε2_from_800_to_2500_nm": 25}, "structure": {"cell": {"a": 6.553, "c": 4.164}, "sites": [["Hf", "4g", 0.1665, 0.6665, 0], ["Au", "2b", 0, 0, 0.5], ["Ga", "4h", 0.3665, 0.8665, 0.5]], "relaxed_in": "r²SCAN", "starting_structure": "a calculated one from the Alexandria database"}, "ground_state": {"method": "r²SCAN", "program": "dft", "energy_above_hull_meV_per_atom": 13, "magnetic_order": "none"}, "notes_on_the_results": {"notes": ["The free electrons' plasma energy is 2.75 eV (2.0 across c and 3.9 along c). The plasmon is given for light polarised along c, where the crystal conducts best. That polarisation's ε₁ first rises through zero at 0.56 eV, but with an ε₂ of 22 that is too damped to count as a plasmon. The lowest zero that is sharp, or has little loss, is the plasmon at 15.05 eV.", "Up to 8 eV, the mean ε₂ of the transitions between bands has a local peak of 34 at 0.8 eV. For light polarised along c, the ε₂ of the transitions between bands is already over 1 at 0.3 eV, the lowest energy that is looked at, so no onset is given. A clear window, in which it stays under 1 just above the plasmon, is looked for only where the plasmon lies under 5 eV.", "At 633 nm, depending on the polarisation, it reflects 52% across c and 44% along c, a contrast of 8 points.", "The absorption of a small sphere of it in water has no strong, clear peak between 0.5 and 5 eV, but rises to 42 μm² per μm³ by 5 eV. The sphere's plasmon needs ε₁ near −3.5 and a small ε₂.", "From 0.38 eV to 0.48 eV the crystal is hyperbolic: ε₁ is negative for one polarisation and positive for another, and in both larger in size than ε₂. The loss matters least at 0.44 eV, where ε is 28 + 18i across c and −35 + 21i along c. Its lower end is set by the positive ε₁, and just beyond it ε is 18 + 19i across c. Its upper end is set by the negative ε₁, and just beyond it ε is −18 + 19i along c."]}, "run_times": {"this_property": ["r²SCAN single point with independent-particle optics (10 atoms, 350 k-points, 175-point k-mesh for the optics, 171 bands, k·p interpolation between the k-points): 1.9 min on 4 vCPUs (AMD EPYC)."]}}